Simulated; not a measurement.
{"formula": "Co2SnP", "space_group": "Pmmn", "property": "Mössbauer parameters", "of": {"nucleus": "119Sn"}, "method": {"name": "r²SCAN", "program": "dft", "known_error": "In our tests its isomer shifts missed 27 measured ones by 0.12 mm/s on average, and its splittings were typically a quarter off, and too large for tin(II)."}, "notes": ["The parameters are for atoms at rest. Velocities are for the γ ray of 23.87 keV. The splitting has the sign of eQVzz, for the excited level's tabulated quadrupole moment Q of −132 mb (Stone, IAEA, INDC(NDS)-0833, 2021).", "The isomer shift is against CaSnO₃ or SnO₂, from the density at the nucleus by a straight line that is fitted to the measured shifts of 27 sites. How well it ranks similar crystals hasn't been tested.", "Spin–orbit coupling is left out, which can move the gradients at and beside Sn. In our tests it moved some heavy elements' by next to nothing, and Bi's in Bi₂Se₃ by over half.", "The remaining notes are on the crystal's structure and ground state.", "r²SCAN puts the magnetic metals Cr, Fe and Co too low in energy beside many of their compounds, so one that has been made can seem unstable, most of all where that element is among its competing phases. r²SCAN puts grey tin, the reference for Sn, about 0.1 eV per atom too far below white tin, the metal (against the real difference in Mehl et al., arXiv:2010.07168). So a metal's formation energy can be about 0.1 eV too high for each Sn atom, as our fit to measured intermetallics also finds, with a wide scatter. That changes its energy above the hull only where elemental Sn is a competing phase."], "values": {"sites": {"Sn": {"isomer_shift_mm_per_s": 1.82, "quadrupole_splitting_mm_per_s": -0.64, "Vzz_1e21_V_per_m2": 7.43, "asymmetry": 0.45, "Vzz_axis": "along b"}}}, "structure": {"origin_choice": 2, "cell": {"a": 3.513, "b": 5.218, "c": 6.012}, "sites": [["Co", "4e", 0.25, 0.008, 0.1803], ["Sn", "2a", 0.25, 0.25, 0.5773], ["P", "2b", 0.25, 0.75, 0.898]], "relaxed_in": "r²SCAN", "starting_structure": "a calculated one from the Alexandria database"}, "ground_state": {"method": "r²SCAN", "program": "dft", "energy_above_hull_meV_per_atom": 45, "magnetic_order": "none"}, "notes_on_the_results": {"notes": ["By Löwdin's projections, Sn's valence shell holds 1.48 s and 2.69 p electrons, of which the p orbital along the axis of Vzz holds 0.85 electrons, and the two across it 0.92 each on average. These counts move charge from anions to cations, so they compare only between sites with like neighbours, and to about 0.03 electron. In our tests an imbalance of under 0.2 electron followed the gradient poorly. In a few test crystals an s electron was worth about +3.6 mm/s of shift, and a p electron −0.4."]}, "run_times": {"this_property": ["r²SCAN single point with electric field gradients, 2 runs (8 atoms): 9 s (1,638 k-points) and 23 s (3,520 k-points) on 16 vCPUs (AMD EPYC).", "r²SCAN single point (8 atoms, 784 k-points): 27 s on 4 vCPUs (AMD EPYC).", "Together these used 10 vCPU-minutes."]}}